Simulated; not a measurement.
{"formula": "NaGa(SeO3)2", "space_group": "Pnma", "property": "dielectric response", "method": {"name": "r²SCAN perturbation theory, at 0 K", "program": "dft", "known_error": "In our tests against measurements, in r²SCAN, electronic permittivities of main-group and closed-shell compounds were typically 4% too high (65 crystals)."}, "notes": ["The indices and the reflectance, at normal incidence, hold well below the gap and above the vibrations, and the polarisability is by Clausius and Mossotti's relation. A single permittivity is a mean over directions, and the single index and the reflectance follow from the mean electronic permittivity. The principal indices are listed lowest first, and the birefringence is their spread.", "Tensors have x along a and y in the plane of a and b, and a Born tensor is that of the atom at its site's listed position, with a row for each direction of the field. An element's sites are numbered in the structure's order.", "The listed frequencies are harmonic, at Γ and transverse, with each degenerate set given once, and a negative one is imaginary. Stability away from Γ wasn't calculated.", "The remaining notes are on the crystal's structure and ground state.", "The gap in r²SCAN is typically 20 to 30% too narrow, by our tests."], "structure": {"cell": {"a": 12.47, "b": 5.321, "c": 7.828}, "sites": [["Na", "4c", 0.1119, 0.25, 0.013], ["Ga", "4c", 0.3985, 0.25, 0.2004], ["Se", "4c", 0.2065, 0.25, 0.4892], ["Se", "4c", 0.4332, 0.25, 0.7899], ["O", "4c", 0.339, 0.25, 0.4338], ["O", "4c", 0.4813, 0.25, 0.992], ["O", "8d", 0.002, 0.0062, 0.8001], ["O", "8d", 0.2115, -0.0002, 0.6259]], "relaxed_in": "r²SCAN", "starting_structure": "a measured one from the Crystallography Open Database"}, "values": {"static_permittivity": null, "electronic_permittivity": 3.34, "ionic_permittivity": null, "refractive_index": 1.83, "principal_refractive_indices": [1.786, 1.804, 1.888], "birefringence": 0.102, "reflectance_below_the_gap": 0.086, "electronic_polarisability_Å3_per_formula_unit": 13.6, "static_permittivity_tensor": null, "electronic_permittivity_tensor": [[3.19, 0, 0], [0, 3.56, 0], [0, 0, 3.25]], "born_charges_e": [{"site": "Na", "mean": 1.21, "tensor": [[1.15, 0, -0.02], [0, 1.19, 0], [-0.05, 0, 1.29]]}, {"site": "Ga", "mean": 3.77, "tensor": [[3.47, 0, -0.41], [0, 4.32, 0], [-0.34, 0, 3.52]]}, {"site": "Se1", "mean": 2.65, "tensor": [[2.92, 0, -0.63], [0, 2.99, 0], [-1.05, 0, 2.04]]}, {"site": "Se2", "mean": 2.54, "tensor": [[1.71, 0, -0.15], [0, 3.08, 0], [0.4, 0, 2.83]]}, {"site": "O1", "mean": -1.82, "tensor": [[-2.47, 0, 0.47], [0, -1.0, 0], [1.26, 0, -1.98]]}, {"site": "O2", "mean": -1.56, "tensor": [[-1.35, 0, 0.33], [0, -0.97, 0], [-0.47, 0, -2.35]]}, {"site": "O3", "mean": -1.69, "tensor": [[-1.46, 0.57, -0.01], [1.08, -2.37, 0.32], [-0.18, 0.28, -1.24]]}, {"site": "O4", "mean": -1.71, "tensor": [[-1.26, -0.57, 0.21], [-0.22, -2.43, 1.1], [0, 0.67, -1.44]]}], "infrared_active_frequencies_cm-1": [-41, 62, 74, 94, 114, 119, 124, 130, 149, 158, 160, 166, 179, 192, 192, 217, 224, 228, 240, 243, 250, 308, 319, 329, 353, 378, 389, 391, 406, 409, 422, 493, 519, 540, 548, 663, 698, 712, 736, 794, 819, 849, 849, 854, 863], "permittivity_that_each_adds": null, "other_optical_frequencies_cm-1": [-44, -42, -39, 48, 53, 74, 77, 102, 103, 109, 112, 114, 117, 123, 127, 133, 133, 136, 137, 149, 149, 154, 159, 159, 165, 169, 188, 193, 201, 202, 207, 213, 213, 232, 234, 241, 242, 258, 308, 318, 321, 321, 362, 365, 375, 382, 390, 404, 407, 421, 423, 427, 444, 448, 501, 519, 539, 553, 666, 666, 668, 688, 700, 705, 712, 750, 770, 801, 831, 836, 867, 868], "highest_polar_longitudinal_frequency_cm-1": 883}, "ground_state": {"method": "r²SCAN", "program": "dft", "energy_above_hull_meV_per_atom": 0, "magnetic_order": "none"}, "notes_on_the_results": {"notes": ["The static permittivity is too unsure to count as a result. A vibration at Γ is imaginary, at 44i cm⁻¹, so in r²SCAN the crystal would distort, unless zero-point motion or heat holds it. The ions' response holds only at a minimum. Moving the atoms along the vibration at 44i cm⁻¹ would lower the space group to P2_1/c. From the electrons and the real vibrations alone, the static permittivity would be 7.17 along a, 12.9 along b and 7.82 along c, with a mean of 9.30. That leaves out a polar vibration that came out imaginary or at zero, so a real crystal's value may be far higher for a field along that vibration's dipole.", "The lowest optical vibration's kinetic energy is 96% O, and the highest one's 91% O.", "By site, the lowest vibration's kinetic energy is 75% O4 and 17% O1.", "The structure's symmetry forbids piezoelectricity."]}, "run_times": {"this_property": ["r²SCAN DFPT Γ-point phonons, permittivity and Born charges with their ground state (40 atoms, 24 k-points, further k-points of its own for the field's response): 4.5 min on 16 vCPUs (Intel Xeon)."]}}